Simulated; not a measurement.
{"series": "A film of a tetragonal (P4mm) perovskite-type crystal (001), 25 cation planes thick, ending in AO, at the polar bulk's lattice, between RuO₂-ended SrRuO₃(001) electrodes", "what_changes": "the film", "about": "These values are gathered from the members' own records, and the series may have further members that aren't given here. A pair of members is compared in the methods that have both. The methods disagree on it if two put it in opposite orders, each by more than any stated margin, and it's otherwise too close to tell if one is within that margin. Signs are counted likewise. A percentage is null where the mean size is within the margin. Agreement between methods doesn't show that they're right.", "quantities": [{"quantity": "the electron barrier at the top electrode, with the polarisation pointing towards it, with HSE06's band edges, in eV", "methods_and_checks": ["Each is a shorted, periodic stack at 0 K, relaxed in r²SCAN+rVV10 in VASP from one domain, with interfaces that the learned potential PET-MAD proposed. The other methods are single points on that structure. The electrodes are strained onto the film, by amounts and in cells that can differ between members. An alloy is one ordered arrangement. A stack with an electrode of pure Fe, Co or Ni has collinear spin, and any other has no spin, even if it's magnetic. A barrier is the distance from the Fermi level to the film's band edge, extrapolated to its outermost cations along the straight line of the electrostatic potential at its middle's atoms, whose slope is the field. In a polar (001) fluorite that line is fitted with a tail from each face, which falls to 31% a plane, so its field is the one that the middle would have without the faces' distortions. The values with HSE06's edges are r²SCAN+rVV10's, moved by HSE06's shift of the edge in the film's bulk, so for one bulk their changes are r²SCAN+rVV10's own. These ideal interfaces miss our marks against measured ones, which are rough, oxidised and full of defects. Our 52 barriers with HSE06's edges are a mean of 0.6 eV (28%) off, counting three that we couldn't calculate as wholly wrong, and their changes between electrodes 0.47 eV (94%), with 71% of signs right. In GaN the Fermi level always came out too near the valence band, by up to 1.2 eV. In our own tests, HSE06 in the whole stack differed from its edges alone by a mean of 0.15 eV, and by up to 0.7 (25%). An electrode twice as thick moved two stacks' barriers by up to 0.07 eV (3%), and Quantum ESPRESSO matched VASP's PBEsol barriers to a mean of 0.01 eV (under 1%). Faces of nearly the same energy can have very different barriers, and the search can miss a lower one. Between HfO₂, Hf₀.₅Zr₀.₅O₂ and ZrO₂ on one electrode, beyond the usual shift between those films, 30% of the barriers differed by over 0.25 eV (14% of their mean), and the worst by 2.5 eV, which can reverse the change on switching. So such a difference may come from the face that was found, and not from the film or electrode."], "members": [{"member": "BaTiO₃", "note": "Its cell has 16 Å², with an electrode strained by up to 1%. It has doubts on spin and carriers that may spill into the film in r²SCAN+rVV10.", "HSE06's edges on r²SCAN+rVV10's line-up": 0.62}, {"member": "PbTiO₃", "note": "Its cell has 15 Å², with an electrode strained by up to 1%. It has doubts on the k-mesh, spin and carriers that may spill into the film in r²SCAN+rVV10.", "HSE06's edges on r²SCAN+rVV10's line-up": 0.49}]}, {"quantity": "the electron barrier at the top electrode, with the polarisation pointing towards it, in eV", "methods_and_checks": ["Each is a shorted, periodic stack at 0 K, relaxed in r²SCAN+rVV10 in VASP from one domain, with interfaces that the learned potential PET-MAD proposed. The other methods are single points on that structure. The electrodes are strained onto the film, by amounts and in cells that can differ between members. An alloy is one ordered arrangement. A stack with an electrode of pure Fe, Co or Ni has collinear spin, and any other has no spin, even if it's magnetic. A barrier is the distance from the Fermi level to the film's band edge, extrapolated to its outermost cations along the straight line of the electrostatic potential at its middle's atoms, whose slope is the field. In a polar (001) fluorite that line is fitted with a tail from each face, which falls to 31% a plane, so its field is the one that the middle would have without the faces' distortions. These ideal interfaces miss our marks against measured ones, which are rough, oxidised and full of defects. Our 52 barriers with HSE06's edges are a mean of 0.6 eV (28%) off, counting three that we couldn't calculate as wholly wrong, and their changes between electrodes 0.47 eV (94%), with 71% of signs right. In GaN the Fermi level always came out too near the valence band, by up to 1.2 eV. In our own tests, HSE06 in the whole stack differed from its edges alone by a mean of 0.15 eV, and by up to 0.7 (25%). An electrode twice as thick moved two stacks' barriers by up to 0.07 eV (3%), and Quantum ESPRESSO matched VASP's PBEsol barriers to a mean of 0.01 eV (under 1%). Faces of nearly the same energy can have very different barriers, and the search can miss a lower one. Between HfO₂, Hf₀.₅Zr₀.₅O₂ and ZrO₂ on one electrode, beyond the usual shift between those films, 30% of the barriers differed by over 0.25 eV (14% of their mean), and the worst by 2.5 eV, which can reverse the change on switching. So such a difference may come from the face that was found, and not from the film or electrode."], "members": [{"member": "BaTiO₃", "note": "Its cell has 16 Å², with an electrode strained by up to 1%. It has doubts on spin and carriers that may spill into the film in r²SCAN+rVV10.", "r²SCAN+rVV10": 0.23, "PBEsol": 0.02, "LDA": -0.02, "RPBE": 0.07, "TASK": 0.34}, {"member": "PbTiO₃", "note": "Its cell has 15 Å², with an electrode strained by up to 1%. It has doubts on the k-mesh, spin and carriers that may spill into the film in r²SCAN+rVV10.", "r²SCAN+rVV10": -0.03, "PBEsol": -0.15, "LDA": -0.16, "RPBE": -0.13, "TASK": 0.05}], "agreement": {"margin": 0.05, "all methods": {"on_each_member's_sign": {"agree": 0, "disagree": 0, "too_close_to_tell": 2}, "on_each_pair's_order": {"agree": 1, "disagree": 0}}, "PBEsol against r²SCAN+rVV10": {"on_each_member's_sign": {"agree": 0, "disagree": 0, "too_close_to_tell": 2}, "on_each_pair's_order": {"agree": 1, "disagree": 0}, "mean_difference": -0.165, "mean_absolute_difference_as_percent_of_the_mean_size": 126.9, "mean_absolute_difference_in_changes_between_members_as_percent_of_their_mean_size": 34.6}, "LDA against r²SCAN+rVV10": {"on_each_member's_sign": {"agree": 0, "disagree": 0, "too_close_to_tell": 2}, "on_each_pair's_order": {"agree": 1, "disagree": 0}, "mean_difference": -0.19, "mean_absolute_difference_as_percent_of_the_mean_size": 146.2, "mean_absolute_difference_in_changes_between_members_as_percent_of_their_mean_size": 46.2}, "RPBE against r²SCAN+rVV10": {"on_each_member's_sign": {"agree": 1, "disagree": 0, "too_close_to_tell": 1}, "on_each_pair's_order": {"agree": 1, "disagree": 0}, "mean_difference": -0.13, "mean_absolute_difference_as_percent_of_the_mean_size": 100.0, "mean_absolute_difference_in_changes_between_members_as_percent_of_their_mean_size": 23.1}, "TASK against r²SCAN+rVV10": {"on_each_member's_sign": {"agree": 1, "disagree": 0, "too_close_to_tell": 1}, "on_each_pair's_order": {"agree": 1, "disagree": 0}, "mean_difference": 0.095, "mean_absolute_difference_as_percent_of_the_mean_size": 73.1, "mean_absolute_difference_in_changes_between_members_as_percent_of_their_mean_size": 11.5}}}, {"quantity": "the electron barrier at the top electrode, with the polarisation pointing away from it, with HSE06's band edges, in eV", "methods_and_checks": ["Each is a shorted, periodic stack at 0 K, relaxed in r²SCAN+rVV10 in VASP from one domain, with interfaces that the learned potential PET-MAD proposed. The other methods are single points on that structure. The electrodes are strained onto the film, by amounts and in cells that can differ between members. An alloy is one ordered arrangement. A stack with an electrode of pure Fe, Co or Ni has collinear spin, and any other has no spin, even if it's magnetic. A barrier is the distance from the Fermi level to the film's band edge, extrapolated to its outermost cations along the straight line of the electrostatic potential at its middle's atoms, whose slope is the field. In a polar (001) fluorite that line is fitted with a tail from each face, which falls to 31% a plane, so its field is the one that the middle would have without the faces' distortions. The values with HSE06's edges are r²SCAN+rVV10's, moved by HSE06's shift of the edge in the film's bulk, so for one bulk their changes are r²SCAN+rVV10's own. These ideal interfaces miss our marks against measured ones, which are rough, oxidised and full of defects. Our 52 barriers with HSE06's edges are a mean of 0.6 eV (28%) off, counting three that we couldn't calculate as wholly wrong, and their changes between electrodes 0.47 eV (94%), with 71% of signs right. In GaN the Fermi level always came out too near the valence band, by up to 1.2 eV. In our own tests, HSE06 in the whole stack differed from its edges alone by a mean of 0.15 eV, and by up to 0.7 (25%). An electrode twice as thick moved two stacks' barriers by up to 0.07 eV (3%), and Quantum ESPRESSO matched VASP's PBEsol barriers to a mean of 0.01 eV (under 1%). Faces of nearly the same energy can have very different barriers, and the search can miss a lower one. Between HfO₂, Hf₀.₅Zr₀.₅O₂ and ZrO₂ on one electrode, beyond the usual shift between those films, 30% of the barriers differed by over 0.25 eV (14% of their mean), and the worst by 2.5 eV, which can reverse the change on switching. So such a difference may come from the face that was found, and not from the film or electrode."], "members": [{"member": "BaTiO₃", "note": "Its cell has 16 Å², with an electrode strained by up to 1%. It has doubts on spin and carriers that may spill into the film in r²SCAN+rVV10.", "HSE06's edges on r²SCAN+rVV10's line-up": 1.53}, {"member": "PbTiO₃", "note": "Its cell has 15 Å², with an electrode strained by up to 1%. It has doubts on the k-mesh, spin and carriers that may spill into the film in r²SCAN+rVV10.", "HSE06's edges on r²SCAN+rVV10's line-up": 1.89}]}, {"quantity": "the electron barrier at the top electrode, with the polarisation pointing away from it, in eV", "methods_and_checks": ["Each is a shorted, periodic stack at 0 K, relaxed in r²SCAN+rVV10 in VASP from one domain, with interfaces that the learned potential PET-MAD proposed. The other methods are single points on that structure. The electrodes are strained onto the film, by amounts and in cells that can differ between members. An alloy is one ordered arrangement. A stack with an electrode of pure Fe, Co or Ni has collinear spin, and any other has no spin, even if it's magnetic. A barrier is the distance from the Fermi level to the film's band edge, extrapolated to its outermost cations along the straight line of the electrostatic potential at its middle's atoms, whose slope is the field. In a polar (001) fluorite that line is fitted with a tail from each face, which falls to 31% a plane, so its field is the one that the middle would have without the faces' distortions. These ideal interfaces miss our marks against measured ones, which are rough, oxidised and full of defects. Our 52 barriers with HSE06's edges are a mean of 0.6 eV (28%) off, counting three that we couldn't calculate as wholly wrong, and their changes between electrodes 0.47 eV (94%), with 71% of signs right. In GaN the Fermi level always came out too near the valence band, by up to 1.2 eV. In our own tests, HSE06 in the whole stack differed from its edges alone by a mean of 0.15 eV, and by up to 0.7 (25%). An electrode twice as thick moved two stacks' barriers by up to 0.07 eV (3%), and Quantum ESPRESSO matched VASP's PBEsol barriers to a mean of 0.01 eV (under 1%). Faces of nearly the same energy can have very different barriers, and the search can miss a lower one. Between HfO₂, Hf₀.₅Zr₀.₅O₂ and ZrO₂ on one electrode, beyond the usual shift between those films, 30% of the barriers differed by over 0.25 eV (14% of their mean), and the worst by 2.5 eV, which can reverse the change on switching. So such a difference may come from the face that was found, and not from the film or electrode."], "members": [{"member": "BaTiO₃", "note": "Its cell has 16 Å², with an electrode strained by up to 1%. It has doubts on spin and carriers that may spill into the film in r²SCAN+rVV10.", "r²SCAN+rVV10": 1.14, "PBEsol": 0.84, "LDA": 0.79, "RPBE": 0.91, "TASK": 1.36}, {"member": "PbTiO₃", "note": "Its cell has 15 Å², with an electrode strained by up to 1%. It has doubts on the k-mesh, spin and carriers that may spill into the film in r²SCAN+rVV10.", "r²SCAN+rVV10": 1.37, "PBEsol": 1.05, "LDA": 1.0, "RPBE": 1.13, "TASK": 1.65}], "agreement": {"margin": 0.05, "all methods": {"on_each_member's_sign": {"agree": 2, "disagree": 0}, "on_each_pair's_order": {"agree": 1, "disagree": 0}}, "PBEsol against r²SCAN+rVV10": {"on_each_member's_sign": {"agree": 2, "disagree": 0}, "on_each_pair's_order": {"agree": 1, "disagree": 0}, "mean_difference": -0.31, "mean_absolute_difference_as_percent_of_the_mean_size": 24.7, "mean_absolute_difference_in_changes_between_members_as_percent_of_their_mean_size": 8.7}, "LDA against r²SCAN+rVV10": {"on_each_member's_sign": {"agree": 2, "disagree": 0}, "on_each_pair's_order": {"agree": 1, "disagree": 0}, "mean_difference": -0.36, "mean_absolute_difference_as_percent_of_the_mean_size": 28.7, "mean_absolute_difference_in_changes_between_members_as_percent_of_their_mean_size": 8.7}, "RPBE against r²SCAN+rVV10": {"on_each_member's_sign": {"agree": 2, "disagree": 0}, "on_each_pair's_order": {"agree": 1, "disagree": 0}, "mean_difference": -0.235, "mean_absolute_difference_as_percent_of_the_mean_size": 18.7, "mean_absolute_difference_in_changes_between_members_as_percent_of_their_mean_size": 4.3}, "TASK against r²SCAN+rVV10": {"on_each_member's_sign": {"agree": 2, "disagree": 0}, "on_each_pair's_order": {"agree": 1, "disagree": 0}, "mean_difference": 0.25, "mean_absolute_difference_as_percent_of_the_mean_size": 19.9, "mean_absolute_difference_in_changes_between_members_as_percent_of_their_mean_size": 26.1}}}, {"quantity": "the upward polarisation in the film's middle, as a share of the bulk's at the same strain, after relaxing from the upward state", "methods_and_checks": ["Each is a shorted, periodic stack at 0 K, relaxed in r²SCAN+rVV10 in VASP from one domain, with interfaces that the learned potential PET-MAD proposed. The other methods are single points on that structure. The electrodes are strained onto the film, by amounts and in cells that can differ between members. An alloy is one ordered arrangement. A stack with an electrode of pure Fe, Co or Ni has collinear spin, and any other has no spin, even if it's magnetic. The barriers' changes on switching also miss our mark. Eight are a mean of 0.7 eV (130%) from measured ones, which is worse than guessing no change. SrRuO₃'s screening length on BaTiO₃ is 2.1 and 3.4 times two measured ones. An electrode twice as thick moved two stacks' changes by 0.05 eV (14 and 10%). Faces of nearly the same energy can have very different barriers, and the search can miss a lower one. Between HfO₂, Hf₀.₅Zr₀.₅O₂ and ZrO₂ on one electrode, beyond the usual shift between those films, 30% of the barriers differed by over 0.25 eV (14% of their mean), and the worst by 2.5 eV, which can reverse the change on switching. So such a difference may come from the face that was found, and not from the film or electrode."], "members": [{"member": "BaTiO₃", "note": "Its cell has 16 Å², with an electrode strained by up to 1%. It has doubts on spin and carriers that may spill into the film in r²SCAN+rVV10.", "r²SCAN+rVV10": 0.77}, {"member": "PbTiO₃", "note": "Its cell has 15 Å², with an electrode strained by up to 1%. It has doubts on the k-mesh, spin and carriers that may spill into the film in r²SCAN+rVV10.", "r²SCAN+rVV10": 0.85}]}, {"quantity": "the top electrode's electron barrier with the polarisation pointing away from it, less that with it pointing towards it, in eV", "methods_and_checks": ["Each is a shorted, periodic stack at 0 K, relaxed in r²SCAN+rVV10 in VASP from one domain, with interfaces that the learned potential PET-MAD proposed. The other methods are single points on that structure. The electrodes are strained onto the film, by amounts and in cells that can differ between members. An alloy is one ordered arrangement. A stack with an electrode of pure Fe, Co or Ni has collinear spin, and any other has no spin, even if it's magnetic. A barrier is the distance from the Fermi level to the film's band edge, extrapolated to its outermost cations along the straight line of the electrostatic potential at its middle's atoms, whose slope is the field. In a polar (001) fluorite that line is fitted with a tail from each face, which falls to 31% a plane, so its field is the one that the middle would have without the faces' distortions. A cubic electrode on a perovskite starts from one registry in both polarities, and otherwise each polarity has its own lowest interfaces. A change in their bonding can outweigh the imperfect screening, and reverse the sign. The barriers' changes on switching also miss our mark. Eight are a mean of 0.7 eV (130%) from measured ones, which is worse than guessing no change. SrRuO₃'s screening length on BaTiO₃ is 2.1 and 3.4 times two measured ones. An electrode twice as thick moved two stacks' changes by 0.05 eV (14 and 10%). Faces of nearly the same energy can have very different barriers, and the search can miss a lower one. Between HfO₂, Hf₀.₅Zr₀.₅O₂ and ZrO₂ on one electrode, beyond the usual shift between those films, 30% of the barriers differed by over 0.25 eV (14% of their mean), and the worst by 2.5 eV, which can reverse the change on switching. So such a difference may come from the face that was found, and not from the film or electrode."], "members": [{"member": "BaTiO₃", "note": "Its cell has 16 Å², with an electrode strained by up to 1%. It has doubts on spin and carriers that may spill into the film in r²SCAN+rVV10.", "r²SCAN+rVV10": 0.91, "PBEsol": 0.81, "LDA": 0.81, "RPBE": 0.84, "TASK": 1.02}, {"member": "PbTiO₃", "note": "Its cell has 15 Å², with an electrode strained by up to 1%. It has doubts on the k-mesh, spin and carriers that may spill into the film in r²SCAN+rVV10.", "r²SCAN+rVV10": 1.4, "PBEsol": 1.2, "LDA": 1.16, "RPBE": 1.25, "TASK": 1.6}], "agreement": {"margin": 0.05, "all methods": {"on_each_member's_sign": {"agree": 2, "disagree": 0}, "on_each_pair's_order": {"agree": 1, "disagree": 0}}, "PBEsol against r²SCAN+rVV10": {"on_each_member's_sign": {"agree": 2, "disagree": 0}, "on_each_pair's_order": {"agree": 1, "disagree": 0}, "mean_difference": -0.15, "mean_absolute_difference_as_percent_of_the_mean_size": 13.0, "mean_absolute_difference_in_changes_between_members_as_percent_of_their_mean_size": 20.4}, "LDA against r²SCAN+rVV10": {"on_each_member's_sign": {"agree": 2, "disagree": 0}, "on_each_pair's_order": {"agree": 1, "disagree": 0}, "mean_difference": -0.17, "mean_absolute_difference_as_percent_of_the_mean_size": 14.7, "mean_absolute_difference_in_changes_between_members_as_percent_of_their_mean_size": 28.6}, "RPBE against r²SCAN+rVV10": {"on_each_member's_sign": {"agree": 2, "disagree": 0}, "on_each_pair's_order": {"agree": 1, "disagree": 0}, "mean_difference": -0.11, "mean_absolute_difference_as_percent_of_the_mean_size": 9.5, "mean_absolute_difference_in_changes_between_members_as_percent_of_their_mean_size": 16.3}, "TASK against r²SCAN+rVV10": {"on_each_member's_sign": {"agree": 2, "disagree": 0}, "on_each_pair's_order": {"agree": 1, "disagree": 0}, "mean_difference": 0.155, "mean_absolute_difference_as_percent_of_the_mean_size": 13.4, "mean_absolute_difference_in_changes_between_members_as_percent_of_their_mean_size": 18.4}}}, {"quantity": "the top electrode's effective screening length, in Å", "methods_and_checks": ["Each is a shorted, periodic stack at 0 K, relaxed in r²SCAN+rVV10 in VASP from one domain, with interfaces that the learned potential PET-MAD proposed. The other methods are single points on that structure. The electrodes are strained onto the film, by amounts and in cells that can differ between members. An alloy is one ordered arrangement. A stack with an electrode of pure Fe, Co or Ni has collinear spin, and any other has no spin, even if it's magnetic. A barrier is the distance from the Fermi level to the film's band edge, extrapolated to its outermost cations along the straight line of the electrostatic potential at its middle's atoms, whose slope is the field. In a polar (001) fluorite that line is fitted with a tail from each face, which falls to 31% a plane, so its field is the one that the middle would have without the faces' distortions. The effective screening length is ε₀ times the barrier's change on switching, over the displacement field's. A cubic electrode on a perovskite starts from one registry in both polarities, and otherwise each polarity has its own lowest interfaces. A change in their bonding can outweigh the imperfect screening, and reverse the sign. The barriers' changes on switching also miss our mark. Eight are a mean of 0.7 eV (130%) from measured ones, which is worse than guessing no change. SrRuO₃'s screening length on BaTiO₃ is 2.1 and 3.4 times two measured ones. An electrode twice as thick moved two stacks' changes by 0.05 eV (14 and 10%). Faces of nearly the same energy can have very different barriers, and the search can miss a lower one. Between HfO₂, Hf₀.₅Zr₀.₅O₂ and ZrO₂ on one electrode, beyond the usual shift between those films, 30% of the barriers differed by over 0.25 eV (14% of their mean), and the worst by 2.5 eV, which can reverse the change on switching. So such a difference may come from the face that was found, and not from the film or electrode."], "members": [{"member": "BaTiO₃", "note": "Its cell has 16 Å², with an electrode strained by up to 1%. It has doubts on spin and carriers that may spill into the film in r²SCAN+rVV10.", "r²SCAN+rVV10": 0.157}, {"member": "PbTiO₃", "note": "Its cell has 15 Å², with an electrode strained by up to 1%. It has doubts on the k-mesh, spin and carriers that may spill into the film in r²SCAN+rVV10.", "r²SCAN+rVV10": 0.082}]}, {"quantity": "the field along the polarisation, in MV/cm", "methods_and_checks": ["Each is a shorted, periodic stack at 0 K, relaxed in r²SCAN+rVV10 in VASP from one domain, with interfaces that the learned potential PET-MAD proposed. The other methods are single points on that structure. The electrodes are strained onto the film, by amounts and in cells that can differ between members. An alloy is one ordered arrangement. A stack with an electrode of pure Fe, Co or Ni has collinear spin, and any other has no spin, even if it's magnetic. A barrier is the distance from the Fermi level to the film's band edge, extrapolated to its outermost cations along the straight line of the electrostatic potential at its middle's atoms, whose slope is the field. In a polar (001) fluorite that line is fitted with a tail from each face, which falls to 31% a plane, so its field is the one that the middle would have without the faces' distortions. A cubic electrode on a perovskite starts from one registry in both polarities, and otherwise each polarity has its own lowest interfaces. A change in their bonding can outweigh the imperfect screening, and reverse the sign. The barriers' changes on switching also miss our mark. Eight are a mean of 0.7 eV (130%) from measured ones, which is worse than guessing no change. SrRuO₃'s screening length on BaTiO₃ is 2.1 and 3.4 times two measured ones. An electrode twice as thick moved two stacks' changes by 0.05 eV (14 and 10%). Faces of nearly the same energy can have very different barriers, and the search can miss a lower one. Between HfO₂, Hf₀.₅Zr₀.₅O₂ and ZrO₂ on one electrode, beyond the usual shift between those films, 30% of the barriers differed by over 0.25 eV (14% of their mean), and the worst by 2.5 eV, which can reverse the change on switching. So such a difference may come from the face that was found, and not from the film or electrode."], "members": [{"member": "BaTiO₃", "note": "Its cell has 16 Å², with an electrode strained by up to 1%. It has doubts on spin and carriers that may spill into the film in r²SCAN+rVV10.", "r²SCAN+rVV10": -1.88, "PBEsol": -1.68, "LDA": -1.68, "RPBE": -1.74, "TASK": -2.1}, {"member": "PbTiO₃", "note": "Its cell has 15 Å², with an electrode strained by up to 1%. It has doubts on the k-mesh, spin and carriers that may spill into the film in r²SCAN+rVV10.", "r²SCAN+rVV10": -2.84, "PBEsol": -2.43, "LDA": -2.36, "RPBE": -2.55, "TASK": -3.25}], "agreement": {"margin": 0.3, "all methods": {"on_each_member's_sign": {"agree": 2, "disagree": 0}, "on_each_pair's_order": {"agree": 1, "disagree": 0}}, "PBEsol against r²SCAN+rVV10": {"on_each_member's_sign": {"agree": 2, "disagree": 0}, "on_each_pair's_order": {"agree": 1, "disagree": 0}, "mean_difference": 0.305, "mean_absolute_difference_as_percent_of_the_mean_size": 12.9, "mean_absolute_difference_in_changes_between_members_as_percent_of_their_mean_size": 21.9}, "LDA against r²SCAN+rVV10": {"on_each_member's_sign": {"agree": 2, "disagree": 0}, "on_each_pair's_order": {"agree": 1, "disagree": 0}, "mean_difference": 0.34, "mean_absolute_difference_as_percent_of_the_mean_size": 14.4, "mean_absolute_difference_in_changes_between_members_as_percent_of_their_mean_size": 29.2}, "RPBE against r²SCAN+rVV10": {"on_each_member's_sign": {"agree": 2, "disagree": 0}, "on_each_pair's_order": {"agree": 1, "disagree": 0}, "mean_difference": 0.215, "mean_absolute_difference_as_percent_of_the_mean_size": 9.1, "mean_absolute_difference_in_changes_between_members_as_percent_of_their_mean_size": 15.6}, "TASK against r²SCAN+rVV10": {"on_each_member's_sign": {"agree": 2, "disagree": 0}, "on_each_pair's_order": {"agree": 1, "disagree": 0}, "mean_difference": -0.315, "mean_absolute_difference_as_percent_of_the_mean_size": 13.3, "mean_absolute_difference_in_changes_between_members_as_percent_of_their_mean_size": 19.8}}}]}